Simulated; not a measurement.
{"material": "amorphous SiO₂/largely crystalline HfO₂ with an oxide layer of U, at 10.9×10¹⁴ cations/cm²", "family": "thinner and thicker dipole layers between amorphous silica and largely crystalline hafnia", "design": {"dopant": "U", "codopant": null, "share": 50, "cations": 12}, "added_cations_1e14_per_cm2": {"U": 10.88}, "method": "Learned potentials made this structure. NEP89 quenched the two films, and PET-MAD relaxed them, and then, with every mass set to 25 u, melted the middle of the stack at 5000 K, held it at 3200 K for 4.5 ps, cooled it to 1400 K in 9 ps and then to 100 K, and relaxed it. r²SCAN at 500 eV (PAW, Γ point, dipole correction) then relaxed it for up to 12 steps, towards 0.12 eV/Å. Atoms tagged 0 stayed where the potentials put them, and those tagged 2 moved as one body. The undoped stacks' and crystalline oxides' values were calculated beforehand in the DFT code, with the same PAW files. A threshold shift is the vacuum step of a blank, which is the same stack with a layer of HfO₂, less this stack's. The blank's layer has as many cations as this one. What HSE06 adds to the blank is taken from a blank with eight. No cell was tested for whether bonds still join the silica to the hafnia.", "check_against_measurements": "At this dose the method failed its check. With La, Al and Y, mean shifts from the blank were 0.37 V off, where predicting no shift gives 0.29, though the three came out in the measured order. From the stack with no layer, which wasn't the check's zero, they were 0.20 V off. The measured values were interpolated or scaled from other doses, and the other elements and quantities are unchecked at this one. No measured shift was compared for U.", "limits": "There is no silicon channel, gate metal or fixed charge, and the layer was put at the interface by hand. The potentials have no explicit long-range electrostatics. PET-MAD's energies favour large dipoles more than r²SCAN's do, so it probably exaggerates differences between layers. The slab's free faces can set its gap. The melt's height is fixed by an assumed volume for each oxide, which the added thickness mostly repeats.", "note": "This is one small glass. Its step scatters from glass to glass by 0.6 to 1.2 V, depending on the layer, so only the mean of many is a prediction. A state's shares are as the DFT code divides it among the atoms, and another division would give other shares.", "zero_of_the_shifts": "The blank only adds HfO₂ to HfO₂, which should shift nothing, yet its vacuum step lies 0.41 ± 0.05 V from that of the stack with no layer, for an unknown cause. So the zero of these shifts is unsure by about that much, and those from the blank were mostly more negative than the measured ones. This layer's mean shift is negative from the blank and positive from the stack with no layer, so the calculation doesn't show which way it moves a threshold.", "threshold_shift_of_all_cells_V": {"mean": -0.301, "standard_error": 0.068, "cells": 117, "mean_from_the_stack_with_no_layer": 0.096}, "r2SCAN": {"vacuum_step_hafnia_less_silica_eV": -0.952, "slab_gap_eV": 1.394, "highest_filled_state_shares": {"Si": 0.0, "O": 0.95, "Hf": 0.05, "U": 0.0}, "lowest_empty_state_shares": {"Si": 0.0, "O": 0.12, "Hf": 0.0, "U": 0.88}, "threshold_shift_V": -1.276, "largest_force_left_eV_per_angstrom": 0.508, "dopants": {"U": {"effective_coordination_number": 4.73, "oxygen_bond_angstrom": 2.029, "share_of_its_oxygens_on_Si": 0.19, "share_of_its_oxygens_on_Hf": 0.5}}, "Si_O_Si_bridges": 43, "oxygens_on_one_Si": 10, "O_O_bonds": 0}, "structure_from_the_learned_potentials": {"cell_angstrom": [10.5, 10.5, 33.0], "elements": "Si O O O O O O Si O Si O O Si O Si Si O O O O O O O Si O Si Si Si O Si O O Si O Si O O O Si Si O O O O O O Si Si O O O O O O Si Si O O O O O Si Si O O O O Si O Si O Si O Hf Hf O Hf Hf Hf O O Hf Hf O O Hf Hf O Hf O O O O O O O Hf O Hf Hf O O O Hf O O O O O O Hf O O Hf O O O Hf O O O Hf O O O Hf O Hf O O O O O O O Hf Hf O Hf Hf O O O O O U O O U U O O O O U U O U O O O O O O U O O U O O O U O O O O O O O O O O O O O U O O O U U O", "tags": "000101010101000101100110101010011100000101101001111000110010110010111110122221212221221211212122211112212211221111111222222112211121212112212111111111111111111111111111111111111111111111111111", "positions_angstrom": [[4.192, 7.309, 6.436], [10.113, 2.678, 7.112], [5.676, 0.878, 5.314], [3.444, 2.487, 16.102], [7.445, 2.252, 6.819], [1.824, 10.259, 11.009], [2.158, 2.069, 6.59], [5.526, 10.092, 10.96], [2.629, 6.923, 6.208], [3.604, 6.446, 14.409], [1.363, 6.406, 8.536], [2.254, 7.284, 10.809], [7.486, 5.762, 8.77], [6.693, 7.176, 8.657], [5.198, 10.013, 6.133], [8.354, 0.31, 9.942], [8.448, 8.192, 6.569], [7.944, 5.082, 10.17], [2.652, 7.69, 14.888], [10.499, 6.681, 6.169], [5.989, 3.708, 5.446], [2.48, 4.762, 10.954], [0.284, 8.58, 9.82], [3.377, 1.341, 7.386], [9.572, 1.019, 13.85], [1.363, 6.176, 6.909], [7.897, 4.833, 13.767], [5.959, 2.256, 6.196], [7.91, 8.97, 13.622], [1.162, 3.162, 7.272], [6.44, 9.789, 7.154], [8.896, 4.671, 12.504], [0.894, 7.094, 9.937], [9.618, 0.153, 10.929], [8.837, 1.728, 7.416], [5.156, 6.067, 6.076], [8.263, 9.516, 8.972], [6.666, 4.734, 7.816], [5.213, 7.354, 9.274], [1.53, 3.56, 10.418], [4.788, 8.552, 5.53], [5.452, 9.572, 12.477], [4.633, 6.215, 10.269], [4.737, 2.256, 7.296], [4.342, 2.265, 19.061], [1.644, 3.34, 8.827], [6.424, 5.077, 6.222], [4.907, 10.201, 13.841], [6.275, 5.088, 18.893], [6.904, 1.99, 18.43], [3.736, 6.365, 12.777], [8.926, 6.031, 8.087], [8.643, 1.626, 9.024], [3.774, 10.405, 6.802], [3.298, 6.13, 11.247], [9.372, 4.934, 10.998], [4.245, 7.67, 8.033], [7.83, 5.786, 5.721], [5.305, 8.784, 10.055], [1.404, 4.589, 6.585], [7.993, 6.971, 23.834], [0.353, 9.606, 11.095], [8.938, 6.659, 6.576], [8.978, 0.225, 6.804], [4.405, 1.532, 23.993], [2.813, 1.052, 8.883], [10.435, 3.734, 10.698], [2.791, 0.922, 10.481], [2.173, 2.267, 11.13], [2.517, 9.277, 15.199], [7.438, 7.62, 20.055], [8.029, 9.513, 7.362], [0.947, 9.697, 15.199], [9.505, 1.484, 27.26], [4.257, 9.318, 26.158], [0.759, 7.879, 27.683], [6.006, 1.483, 27.26], [0.685, 3.074, 22.051], [9.505, 6.734, 27.258], [6.616, 8.618, 17.263], [2.507, 8.201, 25.866], [7.755, 9.321, 26.162], [2.507, 6.73, 27.256], [6.198, 5.91, 22.042], [0.753, 5.438, 27.625], [0.756, 4.067, 26.157], [9.603, 5.677, 23.493], [7.751, 5.44, 27.632], [5.86, 0.1, 23.441], [4.175, 6.849, 23.779], [7.757, 2.633, 27.686], [7.905, 4.28, 23.989], [6.007, 2.953, 25.87], [0.856, 2.667, 14.946], [7.758, 7.882, 27.686], [4.256, 7.879, 27.684], [7.755, 4.07, 26.16], [5.032, 6.762, 15.12], [4.054, 2.887, 22.552], [2.058, 4.033, 16.293], [2.44, 4.195, 22.022], [2.506, 2.951, 25.865], [4.254, 2.63, 27.684], [9.228, 0.137, 23.509], [7.751, 0.191, 27.634], [9.494, 0.231, 25.675], [4.069, 4.232, 24.004], [7.485, 1.137, 22.795], [0.759, 2.629, 27.684], [2.502, 0.226, 25.674], [2.731, 0.163, 23.588], [7.582, 9.535, 24.111], [7.3, 6.333, 13.758], [2.465, 5.605, 23.508], [1.703, 1.784, 18.105], [7.284, 6.305, 16.749], [4.222, 4.551, 20.365], [0.757, 9.317, 26.158], [9.505, 8.205, 25.871], [6.002, 0.23, 25.674], [0.753, 0.188, 27.627], [4.256, 4.068, 26.157], [2.503, 5.476, 25.673], [5.443, 10.214, 19.029], [8.991, 4.947, 18.422], [6.006, 6.731, 27.259], [6.0, 5.48, 25.672], [0.898, 8.244, 22.328], [0.771, 4.306, 23.976], [9.578, 9.444, 22.006], [4.257, 0.188, 27.63], [8.049, 3.147, 20.333], [6.007, 8.204, 25.871], [5.731, 8.868, 22.01], [9.494, 5.48, 25.673], [6.115, 3.367, 19.732], [7.976, 3.064, 22.368], [9.506, 2.955, 25.871], [2.506, 1.481, 27.257], [6.256, 6.973, 18.603], [4.256, 5.437, 27.629], [5.917, 3.127, 21.796], [0.795, 9.75, 23.945], [4.61, 0.641, 21.74], [9.45, 7.611, 18.152], [3.513, 0.998, 17.855], [1.378, 6.496, 19.146], [6.925, 0.375, 10.697], [6.084, 6.861, 23.612], [6.889, 7.685, 15.271], [4.333, 0.681, 10.873], [5.22, 1.331, 13.898], [0.84, 5.908, 16.153], [2.964, 10.093, 19.525], [9.3, 8.267, 20.083], [9.629, 9.418, 14.326], [0.61, 8.727, 20.186], [5.442, 2.803, 15.215], [8.326, 10.037, 19.061], [5.666, 4.088, 16.407], [4.302, 9.445, 24.129], [2.619, 9.324, 22.082], [9.779, 2.017, 23.128], [7.694, 2.123, 15.676], [4.347, 9.373, 20.64], [2.331, 6.742, 21.726], [4.483, 7.404, 19.46], [2.755, 5.577, 19.832], [9.124, 7.501, 15.388], [10.45, 1.708, 20.61], [2.198, 1.771, 22.559], [9.563, 2.328, 15.396], [9.582, 4.349, 22.006], [0.867, 3.941, 20.0], [0.16, 8.903, 12.54], [3.114, 4.984, 14.886], [9.373, 1.579, 17.682], [3.049, 9.864, 16.634], [8.642, 10.129, 15.958], [8.861, 4.513, 15.056], [0.08, 3.693, 17.027], [9.87, 6.919, 21.716], [5.436, 0.959, 16.647], [0.817, 6.893, 23.851], [6.656, 3.785, 13.749], [7.128, 0.207, 17.688], [3.307, 10.069, 14.016], [10.265, 6.255, 10.74], [2.872, 4.653, 17.946], [9.57, 5.9, 16.899], [10.176, 2.755, 18.974], [5.683, 9.386, 14.983]]}, "structure_after_r2SCAN": {"cell_angstrom": [10.5, 10.5, 33.0], "elements": "Si O O O O O O Si O Si O O Si O Si Si O O O O O O O Si O Si Si Si O Si O O Si O Si O O O Si Si O O O O O O Si Si O O O O O O Si Si O O O O O Si Si O O O O Si O Si O Si O Hf Hf O Hf Hf Hf O O Hf Hf O O Hf Hf O Hf O O O O O O O Hf O Hf Hf O O O Hf O O O O O O Hf O O Hf O O O Hf O O O Hf O O O Hf O Hf O O O O O O O Hf Hf O Hf Hf O O O O O U O O U U O O O O U U O U O O O O O O U O O U O O O U O O O O O O O O O O O O O U O O O U U O", "tags": "000101010101000101100110101010011100000101101001111000110010110010111110122221212221221211212122211112212211221111111222222112211121212112212111111111111111111111111111111111111111111111111111", "positions_angstrom": [[4.192, 7.309, 6.436], [10.113, 2.678, 7.112], [5.676, 0.878, 5.314], [3.839, 2.428, 16.215], [7.445, 2.252, 6.819], [1.83, 10.26, 11.004], [2.158, 2.069, 6.59], [5.539, 10.078, 10.963], [2.629, 6.923, 6.208], [3.688, 6.274, 14.489], [1.363, 6.406, 8.536], [2.276, 7.266, 10.848], [7.486, 5.762, 8.77], [6.693, 7.176, 8.657], [5.198, 10.013, 6.133], [8.353, 0.31, 9.938], [8.448, 8.192, 6.569], [7.967, 5.09, 10.174], [2.874, 7.606, 14.974], [10.499, 6.681, 6.169], [5.989, 3.708, 5.446], [2.5, 4.748, 10.944], [0.324, 8.58, 9.79], [3.377, 1.341, 7.386], [9.683, 0.76, 14.19], [1.363, 6.176, 6.909], [8.137, 4.681, 13.871], [5.959, 2.256, 6.196], [8.027, 8.877, 13.761], [1.162, 3.162, 7.272], [6.44, 9.789, 7.154], [8.978, 4.714, 12.508], [0.929, 7.096, 9.94], [9.621, 0.143, 10.924], [8.837, 1.728, 7.416], [5.156, 6.067, 6.076], [8.263, 9.516, 8.972], [6.666, 4.734, 7.816], [5.213, 7.354, 9.274], [1.542, 3.551, 10.413], [4.788, 8.552, 5.53], [5.534, 9.483, 12.459], [4.65, 6.233, 10.303], [4.737, 2.256, 7.296], [4.765, 2.141, 19.039], [1.644, 3.34, 8.827], [6.424, 5.077, 6.222], [5.039, 10.036, 13.869], [6.61, 5.01, 19.13], [7.236, 1.584, 18.915], [3.741, 6.224, 12.843], [8.926, 6.031, 8.087], [8.643, 1.626, 9.024], [3.774, 10.405, 6.802], [3.318, 6.102, 11.282], [9.4, 4.945, 10.984], [4.245, 7.67, 8.033], [7.83, 5.786, 5.721], [5.303, 8.801, 10.025], [1.404, 4.589, 6.585], [8.403, 6.996, 23.775], [0.365, 9.603, 11.061], [8.938, 6.659, 6.576], [8.978, 0.225, 6.804], [4.909, 1.603, 23.927], [2.813, 1.052, 8.883], [10.447, 3.735, 10.685], [2.804, 0.92, 10.484], [2.184, 2.263, 11.132], [2.683, 9.187, 15.262], [8.06, 7.344, 20.254], [8.029, 9.513, 7.362], [1.066, 9.477, 15.217], [9.934, 1.586, 27.464], [4.687, 9.419, 26.363], [1.188, 7.98, 27.887], [6.435, 1.584, 27.464], [1.175, 3.213, 22.264], [9.934, 6.835, 27.462], [6.547, 8.267, 17.294], [2.936, 8.303, 26.07], [8.184, 9.422, 26.366], [2.936, 6.832, 27.46], [6.256, 5.882, 22.3], [1.182, 5.54, 27.829], [1.186, 4.169, 26.361], [10.034, 5.751, 23.666], [8.18, 5.542, 27.836], [6.351, 0.081, 23.607], [4.581, 7.028, 24.157], [8.187, 2.734, 27.89], [8.344, 4.333, 24.17], [6.436, 3.055, 26.074], [1.206, 2.375, 15.219], [8.187, 7.983, 27.89], [4.685, 7.98, 27.888], [8.184, 4.172, 26.364], [5.176, 6.454, 15.166], [4.516, 3.165, 22.713], [2.373, 3.918, 16.657], [2.854, 4.458, 22.294], [2.936, 3.052, 26.069], [4.683, 2.731, 27.888], [9.7, 0.165, 23.693], [8.181, 0.293, 27.838], [9.924, 0.333, 25.879], [4.532, 4.397, 24.226], [7.961, 1.215, 23.107], [1.188, 2.731, 27.888], [2.931, 0.328, 25.878], [3.172, 0.349, 23.781], [8.054, 9.568, 24.316], [7.468, 6.173, 14.004], [2.901, 5.83, 23.782], [2.057, 2.076, 18.1], [7.77, 6.116, 16.973], [4.543, 4.141, 20.631], [1.186, 9.419, 26.362], [9.934, 8.307, 26.075], [6.431, 0.332, 25.878], [1.182, 0.29, 27.831], [4.685, 4.17, 26.361], [2.932, 5.578, 25.877], [6.39, 9.446, 19.49], [9.58, 4.826, 18.834], [6.436, 6.832, 27.463], [6.43, 5.581, 25.876], [1.424, 8.393, 22.508], [1.186, 4.398, 24.157], [10.035, 9.441, 22.196], [4.686, 0.289, 27.834], [8.413, 3.113, 20.478], [6.436, 8.305, 26.075], [6.21, 8.75, 22.401], [9.923, 5.582, 25.877], [6.392, 3.26, 19.927], [8.422, 3.096, 22.582], [9.935, 3.056, 26.075], [2.936, 1.583, 27.461], [6.651, 6.93, 18.928], [4.685, 5.538, 27.833], [6.412, 3.135, 21.976], [1.263, 9.876, 24.121], [5.409, 0.494, 21.666], [9.983, 7.439, 18.168], [3.733, 0.984, 17.881], [1.92, 6.556, 19.466], [6.93, 0.377, 10.702], [6.466, 6.881, 23.842], [6.95, 7.483, 15.453], [4.335, 0.66, 10.917], [5.566, 1.079, 14.062], [1.201, 5.901, 16.602], [3.666, 10.1, 19.494], [9.864, 8.168, 20.236], [9.768, 9.208, 14.353], [1.112, 8.82, 20.35], [5.895, 2.505, 15.433], [9.039, 9.813, 19.166], [6.13, 3.804, 16.63], [4.685, 9.614, 24.329], [3.086, 9.585, 22.211], [10.282, 2.03, 23.223], [7.997, 1.911, 15.969], [4.903, 9.255, 20.856], [2.879, 6.942, 22.002], [4.889, 7.216, 19.847], [3.183, 5.5, 20.143], [9.389, 7.368, 15.365], [10.804, 1.835, 20.67], [2.739, 1.95, 22.636], [9.928, 2.202, 15.71], [9.983, 4.412, 22.153], [1.41, 4.016, 20.284], [0.182, 8.848, 12.478], [3.105, 4.893, 15.047], [9.687, 1.542, 17.792], [3.143, 9.824, 16.678], [8.569, 9.724, 16.314], [9.199, 4.356, 15.08], [0.286, 3.693, 17.086], [10.461, 6.938, 21.813], [5.74, 0.779, 16.896], [1.203, 7.033, 24.037], [6.939, 3.603, 13.903], [7.675, 0.069, 17.881], [3.437, 10.003, 14.064], [10.29, 6.266, 10.738], [3.302, 4.704, 18.151], [9.848, 5.886, 16.91], [10.294, 3.028, 19.291], [5.705, 9.063, 14.962]]}, "run_times": ["melt and quench of 2 cells with the learned potential PET-MAD, 64 runs (192 atoms): 3,184 to 7,906 s each on 4 vCPUs (AMD EPYC, Intel Xeon).", "r²SCAN relaxation, 128 runs (192 atoms): 1,016 to 10,690 s each on 16 vCPUs (AMD EPYC, Intel Xeon).", "HSE06 single point, 4 runs (192 atoms): 844 to 1,442 s each on 16 vCPUs (AMD EPYC)."]}